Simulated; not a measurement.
{"formula": "KVCl3", "space_group": "P6_3/mmc", "property": "band gap", "method": {"name": "HSE06, without phonons or spin–orbit coupling", "program": "dft", "known_error": "In our tests on 44 magnetic insulators of 3d metals, HSE06 missed the measured gap, mostly an edge of absorption, by 0.7 eV on average, and was usually too wide."}, "notes": ["Whether the gap is direct is judged in the zone of the magnetic cell, which is twice as large as the crystal's primitive cell and folds its bands.", "Excitations within a partly filled d shell can absorb light far below this gap.", "The remaining notes are on the crystal's structure and ground state.", "r²SCAN+U+rVV10 can choose the wrong magnetic order, or give one to a crystal that really has none."], "caution": "The crystal's structure or ground state is in some doubt; see the notes after the results.", "structure": {"cell": {"a": 6.886, "c": 5.927}, "sites": [["K", "2c", "1/3", "2/3", 0.25], ["V", "2a", 0, 0, 0], ["Cl", "6h", 0.8339, 0.6678, 0.25]], "relaxed_in": "r²SCAN+U+rVV10 (U = 1 eV on V)", "starting_structure": "a calculated one from the Materials Project"}, "values": {"band_gap_eV": 4.35, "gap_type": "indirect, but nearly direct", "least_direct_gap_eV": 4.37, "sizes_of_the_largest_moments_within_atomic_spheres_μB": {"V": 2.43}}, "ground_state": {"method": "r²SCAN+U+rVV10", "program": "dft", "energy_above_hull_meV_per_atom": 11, "band_gap_eV": 3.31, "magnetic_order": "antiferromagnetic"}, "notes_on_the_results": {"notes": ["The remaining notes are on the crystal's structure and ground state.", "The crystal lies 11 meV per atom above another structure of this formula, one built by analogy with a form of KMnCl₃, in space group Pnma."]}, "run_times": {"this_property": ["HSE06 single point with band energies (20 atoms, 18 k-points, bands at 8 k-points, spin-polarised): 95 s on 16 vCPUs (Intel Xeon)."]}}